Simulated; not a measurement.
{"title": "Solution and diffusion of S in amorphous WN", "host": "amorphous WN", "guest": "S", "method": "Plane-wave PAW DFT in VASP 6.6.1, as means over periodic cells of 100 to 120 atoms that learned potentials quenched. The learned potential PET-MAD-S 1.6 mapped the guest's sites and hops. r²SCAN chose among them, and relaxed the lowest site and the highest saddle. PBEsol and RPBE are single points on those structures, scaled to their own volumes of the host, and may themselves prefer others. The searches, relaxations and vibrations used 400 eV, the k-point (¼, ¼, ¼), Gaussian smearing of 0.15 eV and, for most elements, cheaper PAW files. The final single points used 500 eV, a shifted 2×2×2 mesh and smearing of 0.1 eV, extrapolated to none, with the files N_GW_new, S_h, W_sv. Atoms were moved without spin. r²SCAN's final run was repeated from starting moments for the glass alone, and for another structure if that or a rough test of its own gained over 0.01 eV. The lower counts, and the other methods have no spin. r²SCAN favours moments, so a few μB in a cell needn't mean that the real glass is magnetic. The potential's own forces on the glass alone were subtracted from it, and we added weak springs against the glass's rearrangements, which it puts too low. Sites and tops were ranked by DFT's single points, less the potential's estimate of their further relaxation, and it also chose the steps of DFT's relaxations. The highest saddle was converged on DFT's forces, has a negative curvature along its mode, and was relaxed to both sides. The energies of the other sites and tops are r²SCAN's single points at structures that the potential relaxed, and so are too high, and can lie over the converged saddle. The chain's neighbours and jumps are all the potential's, and its sample of places is spread evenly over the potential's ranking.", "lab_check": "This sort of case hasn't been checked against measurements. For H in metallic glasses, the same calculation mostly gave barriers that were too high, by 30 to 80%, and too low a D.", "known_errors": "Six cells with H, O or F were repeated in r²SCAN in four ways: on a 3×3×3 mesh, at 600 eV with more exact PAW files, relaxed on the final settings, and in a second program (our DFT code). The activation energy of diffusion moved by at most 0.08 eV or 6%, and the solution energy by at most 0.03 eV or 14% for H, and 0.11 eV or 3% for O and F. The search can err by more. A harder map, from another seed, changed neither energy in three cells with H. In six with O or F it left the solution energy alone, and changed the activation energy by −7 to +3%, or once by −13% through a fall of the glass's own. In three with Cl it moved the solution energy by −0.9 to +0.2 eV (up to 70%), and the activation energy by −8 to +39%. Relaxing four more sites in DFT gave a lower total energy in 2 of 12 cells with O or F, by 8 and 24% of the activation energy, perhaps through falls of the glass's own. No other guest had these tests. They came before a further search, with the guest in each host atom's place, which a cell names if it had it. Between the cells of one glass, the activation energy of diffusion has a standard deviation of about 15%. The solution energy's is 0.06 eV for H in alloys and 0.2 eV in nitrides and carbides (of a typical 0.4 eV), 0.2 to 0.3 eV for N, O and F (about 10%), 0.3 to 0.4 eV for B, C and Cl (35 to 50%), and 0.2, 0.45 and 0.7 eV for He, S and Ar (about 20%). Br's is 0.7 eV, as large as its typical value. A smaller difference between two hosts may be chance.", "the_host": {"cells": "3 periodic cells with no surface, chosen from four or five for a low energy and no strong Bragg peak, though so small a cell can be partly ordered or demixed. Learned potentials quenched them from the melt (NEP89, under 1 GPa, at about 200 and 500 K/ps; PET-MAD-S 1.6 at about 300 K/ps), with springs to keep hot anions from pairing. The learned PET-MAD-S 1.6 annealed each briefly and kept whichever of 360 or more local disturbances, swaps of unlike atoms among them, lowered it, and r²SCAN relaxed it to about zero stress, in our DFT code, which also gave its density and modulus. Such a glass can still settle further, and a deposited film can be more porous, less pure or crystalline.", "atoms_in_a_cell": {"N": 56, "W": 56}, "density_g_cm3": 14.01, "rough_bulk_modulus_GPa": 280.0}, "definitions": "The guest is one added, neutral atom in a cell of fixed size. No atom is taken out, so a slow reaction with the film could end lower. Its solution energy is that of the lowest site found, over the glass and one atom's share of triplet S₂ gas, in the same method. The activation energy of permeation is that of the highest saddle on the lowest chain of hops found that repeats without end, in whichever direction is easiest, from the same zero, and can be negative. That of diffusion is the difference of the two. Both are for a dilute guest that has found the lowest site, with no pores, surfaces or other guests, and none of the three includes vibrations. A chain restores the glass once in each period, so any easier way that leaves it changed, as by trading places with its atoms, is missed. Sites at which the potential shows that the glass has had a fall of its own aren't used. Where DFT still finds that the glass's moves at the site or the saddle lower it without the guest, that energy counts from the lower glass. The guest's own damage can hide such a fall, and none is taken out of the total energies of the chain and the other places. Vibrations are the guest's own, harmonic, with the host held, and at the saddle the two highest count. All three can be real there, since the unstable mode also moves the host. A zero-point term is to be added to its energy. D can be off by several orders of magnitude, and by most when cold. It's the chain's mean squared jump times the quantum harmonic rate from the lowest site over the highest saddle, with no tunnelling, no other sites filled and no other saddles. Its mean over the cells is geometric. A partial volume comes from the rise in pressure and the host's rough bulk modulus, and so does the estimated change at a relaxed volume, which isn't included in any value. Neighbours are at most 15% farther than the nearest atom, or 28% once each distance is divided by the sum of the two covalent radii. atoms_near gives the x, y and z from the guest, in Å, of the atoms within 3.4 Å. Charges are Bader's.", "means_over_the_cells": {"solution_energy_eV": {"PBEsol": -1.28, "RPBE": -0.68}, "activation_energy_of_permeation_eV": {"PBEsol": 3.26, "RPBE": 3.83}, "activation_energy_of_diffusion_eV": {"r²SCAN": 4.92, "PBEsol": 4.55, "RPBE": 4.51}, "zero-point_terms_eV": {"r²SCAN": {"solution_energy": 0.04, "activation_energy_of_permeation": 0.03, "activation_energy_of_diffusion": -0.01}}, "log10_of_D_in_m²_per_s": {"25 °C": {"r²SCAN": -90.1, "PBEsol": -83.8, "RPBE": -83.2, "spread": 6.9}, "100 °C": {"r²SCAN": -73.4, "PBEsol": -68.4, "RPBE": -67.9, "spread": 5.5}, "400 °C": {"r²SCAN": -43.8, "PBEsol": -41.0, "RPBE": -40.7, "spread": 3.1}}, "log10_of_the_ideal_gas's_pressure_in_bar_that_half_fills_the_lowest_site": {"25 °C": {"r²SCAN": -21.1, "PBEsol": -32.5, "RPBE": -12.0, "spread": 20.5}, "100 °C": {"r²SCAN": -14.8, "PBEsol": -23.9, "RPBE": -7.6, "spread": 16.4}, "400 °C": {"r²SCAN": -3.8, "PBEsol": -8.9, "RPBE": 0.2, "spread": 9.1}}}, "methods_agree_on_the_sign_of": {"solution_energy": true, "activation_energy_of_permeation": true}, "methods'_spread_as_a_%_of_the_activation_energy_of_diffusion": 8, "by_cell": {"cell 1": {"search": "On the potential, 220 starts, 100 shakes of the lower sites and 755 rough paths gave sites at 119 places over 1 Å apart, and 53 saddles. No saddles were found to join 25 of the paths that were refined, which count by their highest points. Of its 262 minima, 33 weren't used, as the glass there had made a move that, on the potential, also lowers it without the guest. In its further search for the lowest site, 1527 starts had the guest in a host atom's place, and that atom in a hole beside it.", "solution_energy_eV": {"PBEsol": -1.29, "RPBE": -0.85}, "activation_energy_of_permeation_eV": {"r²SCAN": 3.65, "PBEsol": 2.95, "RPBE": 3.58}, "activation_energy_of_diffusion_eV": {"r²SCAN": 4.71, "PBEsol": 4.24, "RPBE": 4.43}, "r²SCAN": {"lowest_site": {"neighbours_Å": "W 2.50, W 2.52, W 2.53, W 2.59, N 2.63, W 2.65, N 2.70, W 2.77, N 2.80", "charge_e": -0.95, "cell's_moment_μB": {"with_the_guest": 0.0, "glass_alone": 0.0}, "wavenumbers_per_cm": "241, 317, 351", "partial_volume_Å³": 17.7, "estimated_change_at_a_relaxed_volume_eV": -0.41, "host's_largest_move_Å": "W 1.03", "without_the_guest": "the glass relaxes to another state, at +0.17 eV on the searches' settings", "atoms_near": "W 1.06 0.37 -2.24; W -0.48 2.46 0.19; W 1.02 -1.73 1.53; W -1.36 -0.98 -1.98; N -0.39 1.94 -1.73; W -2.13 -1.39 0.75; N -1.08 -2.40 -0.59; W 2.46 0.89 0.91; N 1.22 0.02 2.52; N 2.68 -1.27 0.30; N -0.86 -1.74 2.39; N -2.89 0.42 1.11; N 2.72 1.14 -1.14; N 1.53 2.70 0.98; N 0.43 -1.43 -2.91; W 0.46 1.77 2.82"}, "highest_saddle": {"neighbours_Å": "N 2.31, W 2.33, W 2.36, N 2.39, W 2.42, N 2.57, N 2.59, W 2.64, W 2.84", "charge_e": -0.74, "cell's_moment_μB": {"with_the_guest": 0.0, "glass_alone": 0.0}, "wavenumbers_per_cm": "42i, 349, 436", "partial_volume_Å³": 15.7, "estimated_change_at_a_relaxed_volume_eV": -0.34, "host's_largest_move_Å": "N 0.87", "without_the_guest": "the glass relaxes to another state, at +0.25 eV on the searches' settings", "atoms_near": "N 0.35 -0.36 -2.25; W 1.98 -0.66 -1.03; W -1.66 -0.23 -1.66; N -0.09 -1.42 1.92; W 1.19 0.06 2.10; N -1.65 1.71 -0.97; N 2.47 0.46 0.61; W -1.83 -0.49 1.83; N -2.73 -0.32 0.12; W -0.60 -2.75 0.38; N 1.16 2.80 -0.67; N 1.07 2.14 2.12"}, "total_energies_over_the_lowest_site's_on_the_searches'_settings_eV": {"an_even_sample_of_the_places": [["3 W", 2.12], ["2 N, 5 W", 2.57], ["1 N, 5 W", 3.45], ["3 N, 4 W", 3.15], ["1 N, 5 W", 3.6], ["1 N, 3 W", 4.93], ["1 N, 4 W", 5.06], ["1 N, 4 W", 5.88], ["2 N, 4 W", 5.82], ["1 N, 3 W", 5.54]], "one_period_of_the_chain": [{"from": "3 N, 5 W", "site_eV": 3.12, "jump_Å": 2.2, "through": "3 N, 5 W", "converged_saddle_eV": 4.61}, {"from": "2 N, 5 W", "site_eV": 4.97, "jump_Å": 0.4, "through": "2 N, 5 W", "converged_saddle_eV": 3.87}, {"from": "1 N, 5 W", "site_eV": 4.38, "jump_Å": 0.1, "saddle": "none on the potential"}, {"from": "1 N, 5 W", "site_eV": 4.6, "jump_Å": 0.2, "through": "1 N, 5 W", "top_eV": 4.77}, {"from": "1 N, 5 W", "site_eV": 4.94, "jump_Å": 0.6, "through": "2 N, 5 W", "converged_saddle_eV": 4.0}, {"from": "1 N, 4 W", "site_eV": 4.28, "jump_Å": 1.1, "through": "1 N, 3 W", "top_eV": 4.53}, {"from": "5 W", "site_eV": 3.11, "jump_Å": 0.9, "through": "1 N, 5 W", "converged_saddle_eV": 4.06}, {"from": "2 N, 5 W", "site_eV": 4.93, "jump_Å": 0.9, "through": "1 N, 5 W", "converged_saddle_eV": 4.1}, {"from": "1 N, 5 W", "site_eV": 4.23, "jump_Å": 1.0, "through": "5 W", "top_eV": 4.31}, {"from": "1 N, 4 W", "site_eV": 4.19, "jump_Å": 1.5, "through": "5 W", "top_eV": 4.77}, {"from": "6 W", "site_eV": 3.33, "jump_Å": 0.6, "through": "7 W", "top_eV": 3.68}, {"from": "7 W", "site_eV": 2.91, "jump_Å": 0.9, "through": "5 W", "top_eV": 3.44}, {"from": "1 N, 5 W", "site_eV": 3.43, "jump_Å": 2.3, "through": "5 W", "rough_path's_top_eV": 4.66}, {"from": "2 N, 5 W", "site_eV": 2.3, "jump_Å": 2.3, "through": "4 W", "rough_path's_top_eV": 3.91}, {"from": "2 N, 6 W", "site_eV": 1.13, "jump_Å": 1.2, "through": "1 N, 5 W", "top_eV": 1.55}, {"from": "2 N, 5 W", "site_eV": 1.09, "jump_Å": 0.3, "through": "2 N, 5 W", "rough_path's_top_eV": 3.38}, {"from": "3 N, 5 W", "site_eV": 3.02, "jump_Å": 0.9, "through": "1 N, 4 W", "top_eV": 3.62}, {"from": "1 N, 3 W", "site_eV": 3.47, "jump_Å": 1.6, "through": "1 N, 5 W", "rough_path's_top_eV": 4.08}, {"from": "2 N, 4 W", "site_eV": 3.2, "jump_Å": 1.2, "through": "2 N, 4 W", "top_eV": 4.19}, {"from": "2 N, 3 W", "site_eV": 3.58, "jump_Å": 0.4, "through": "2 N, 4 W", "top_eV": 3.77}, {"from": "1 N, 3 W", "site_eV": 3.76, "jump_Å": 0.7, "through": "1 N, 4 W", "top_eV": 3.94}, {"from": "1 N, 4 W", "site_eV": 3.41, "jump_Å": 0.4, "through": "2 N, 4 W", "top_eV": 4.12}, {"from": "2 N, 5 W", "site_eV": 2.57, "jump_Å": 1.0, "through": "2 N, 6 W", "top_eV": 2.78}, {"from": "2 N, 4 W", "site_eV": 2.6, "jump_Å": 0.2, "through": "2 N, 4 W", "top_eV": 2.8}, {"from": "2 N, 4 W", "site_eV": 2.92, "jump_Å": 1.5, "through": "2 N, 4 W", "top_eV": 4.77}, {"from": "1 N, 4 W", "site_eV": 4.55, "jump_Å": 2.2, "through": "1 N, 6 W", "rough_path's_top_eV": 5.09}, {"from": "2 N, 6 W", "site_eV": 3.76, "jump_Å": 0.2, "through": "1 N, 6 W", "top_eV": 3.76}, {"from": "1 N, 7 W", "site_eV": 3.58, "jump_Å": 1.8, "through": "2 N, 5 W", "top_eV": 5.17}, {"from": "3 N, 6 W", "site_eV": 4.29, "jump_Å": 1.8, "through": "4 W", "rough_path's_top_eV": 4.13}, {"from": "1 N, 4 W", "site_eV": 3.77, "jump_Å": 2.2, "through": "3 W", "rough_path's_top_eV": 4.21}]}}}, "cell 2": {"search": "On the potential, 220 starts, 100 shakes of the lower sites and 736 rough paths gave sites at 133 places over 1 Å apart, and 37 saddles. No saddles were found to join 28 of the paths that were refined, which count by their highest points. Of its 248 minima, 2 weren't used, as the glass there had made a move that, on the potential, also lowers it without the guest. In its further search for the lowest site, 1506 starts had the guest in a host atom's place, and that atom in a hole beside it.", "solution_energy_eV": {"PBEsol": -1.48, "RPBE": -0.51}, "activation_energy_of_permeation_eV": {"PBEsol": 2.71, "RPBE": 3.39}, "activation_energy_of_diffusion_eV": {"r²SCAN": 4.46, "PBEsol": 4.19, "RPBE": 3.89}, "r²SCAN": {"lowest_site": {"neighbours_Å": "W 2.33, W 2.39, W 2.46, W 2.68", "charge_e": -0.91, "cell's_moment_μB": {"with_the_guest": 0.0, "glass_alone": 0.0}, "wavenumbers_per_cm": "278, 356, 394", "partial_volume_Å³": 6.6, "estimated_change_at_a_relaxed_volume_eV": -0.13, "host's_largest_move_Å": "N 1.58", "without_the_guest": "the glass relaxes to another state, at +0.59 eV on the searches' settings, and with only some of those moves to one at -0.70"}, "highest_saddle": {"neighbours_Å": "N 2.17, W 2.25, W 2.26, W 2.58, W 2.64, W 2.84", "charge_e": -0.78, "cell's_moment_μB": {"with_the_guest": 0.0, "glass_alone": 0.0}, "wavenumbers_per_cm": "177i, 221, 523", "partial_volume_Å³": 17.9, "estimated_change_at_a_relaxed_volume_eV": -0.43, "host's_largest_move_Å": "W 1.30", "without_the_guest": "the glass relaxes back"}, "total_energies_over_the_lowest_site's_on_the_searches'_settings_eV": {"an_even_sample_of_the_places": [["1 N, 4 W", 1.68], ["1 N, 5 W", 3.23], ["1 N, 2 W", 3.39], ["5 N, 4 W", 3.43], ["1 N, 4 W", 3.39], ["1 N, 5 W", 4.26], ["1 N, 3 W", 4.8], ["1 N, 4 W", 5.35], ["1 N, 4 W", 5.86], ["1 N, 3 W", 6.54]], "one_period_of_the_chain": [{"from": "1 N, 6 W", "site_eV": 4.32, "jump_Å": 2.0, "through": "1 N, 4 W", "converged_saddle_eV": 5.05}, {"from": "1 N, 3 W", "site_eV": 3.42, "jump_Å": 0.7, "through": "1 N, 4 W", "top_eV": 4.56}, {"from": "1 N, 5 W", "site_eV": 3.75, "jump_Å": 0.6, "through": "1 N, 6 W", "rough_path's_top_eV": 4.93}, {"from": "2 N, 6 W", "site_eV": 3.1, "jump_Å": 0.4, "through": "1 N, 5 W", "rough_path's_top_eV": 4.81}, {"from": "2 N, 6 W", "site_eV": 2.08, "jump_Å": 3.3, "through": "1 N, 3 W", "rough_path's_top_eV": 5.19}, {"from": "6 N, 5 W", "site_eV": 3.97, "jump_Å": 0.3, "through": "6 N, 5 W", "top_eV": 4.13}, {"from": "5 N, 5 W", "site_eV": 4.37, "jump_Å": 1.3, "through": "1 N, 4 W", "top_eV": 4.95}, {"from": "1 N, 4 W", "site_eV": 4.39, "jump_Å": 1.5, "through": "1 N, 2 W", "rough_path's_top_eV": 5.22}, {"from": "1 N, 2 W", "site_eV": 5.03, "jump_Å": 1.2, "through": "1 N, 3 W", "rough_path's_top_eV": 5.45}, {"from": "1 N, 3 W", "site_eV": 4.18, "jump_Å": 2.3, "through": "2 N, 3 W", "rough_path's_top_eV": 4.63}, {"from": "4 N, 5 W", "site_eV": 1.3, "jump_Å": 0.2, "through": "4 N, 4 W", "top_eV": 1.61}, {"from": "4 N, 4 W", "site_eV": 1.33, "jump_Å": 0.1, "through": "4 N, 5 W", "top_eV": 1.57}, {"from": "3 N, 5 W", "site_eV": 1.41, "jump_Å": 4.3, "through": "1 N, 3 W", "top_eV": 4.69}, {"from": "1 N, 5 W", "site_eV": 2.66, "jump_Å": 0.4, "saddle": "none on the potential"}, {"from": "1 N, 4 W", "site_eV": 1.68, "jump_Å": 0.5, "through": "3 N, 5 W", "top_eV": 2.16}, {"from": "3 N, 5 W", "site_eV": 1.86, "jump_Å": 2.0, "through": "5 W", "top_eV": 4.39}, {"from": "2 N, 5 W", "site_eV": 3.94, "jump_Å": 1.0, "through": "1 N, 6 W", "top_eV": 4.36}, {"from": "2 N, 6 W", "site_eV": 4.06, "jump_Å": 0.1, "through": "1 N, 6 W", "top_eV": 4.38}]}}}, "cell 3": {"search": "On the potential, 220 starts, 100 shakes of the lower sites and 1,069 rough paths gave sites at 128 places over 1 Å apart, and 47 saddles. No saddles were found to join 30 of the paths that were refined, which count by their highest points. In its further search for the lowest site, 1472 starts had the guest in a host atom's place, and that atom in a hole beside it.", "solution_energy_eV": {"RPBE": -0.68}, "activation_energy_of_permeation_eV": {"PBEsol": 4.12, "RPBE": 4.53}, "activation_energy_of_diffusion_eV": {"r²SCAN": 5.59, "PBEsol": 5.2, "RPBE": 5.21}, "r²SCAN": {"lowest_site": {"neighbours_Å": "W 2.34, W 2.44, W 2.53", "charge_e": -0.84, "cell's_moment_μB": {"with_the_guest": 0.0, "glass_alone": 0.0}, "wavenumbers_per_cm": "231, 322, 383", "partial_volume_Å³": 25.2, "estimated_change_at_a_relaxed_volume_eV": -0.69, "host's_largest_move_Å": "N 1.37", "without_the_guest": "the glass relaxes to another state, at +0.34 eV on the searches' settings", "atoms_near": "W 0.76 2.12 -0.63; W 1.73 -0.92 1.45; W -0.45 -1.08 -2.24; N -2.43 -1.01 0.76; N 1.19 -2.59 0.16; N -1.19 2.31 -1.26; N 0.76 -0.01 2.85; N 1.56 -0.86 -2.36; N -1.58 -2.53 -1.16; N 1.96 1.75 -2.00; N 1.83 2.63 0.89; W 3.02 0.11 -1.41; N -0.66 -2.27 2.37; W -1.39 1.15 -2.84"}, "highest_saddle": {"neighbours_Å": "N 1.62, W 2.19, W 2.19, W 2.73", "charge_e": 0.01, "cell's_moment_μB": {"with_the_guest": 0.0, "glass_alone": 0.0}, "wavenumbers_per_cm": "161, 413, 634", "partial_volume_Å³": 24.5, "estimated_change_at_a_relaxed_volume_eV": -0.66, "host's_largest_move_Å": "W 1.61", "without_the_guest": "the glass relaxes to another state, at +0.22 eV on the searches' settings", "atoms_near": "N 0.36 -1.53 -0.38; W 0.69 1.44 1.50; W -1.93 -0.88 -0.52; N 1.59 0.40 -2.04; W -1.18 -0.97 2.26; N 2.49 1.42 0.48; W 1.01 -1.60 -2.33; N 0.71 -0.91 2.79; N -2.89 0.89 0.02; N -1.74 -2.32 0.85; N -0.84 2.64 1.63; W -2.31 1.34 2.03; W 0.20 1.00 -3.22"}, "total_energies_over_the_lowest_site's_on_the_searches'_settings_eV": {"an_even_sample_of_the_places": [["5 W", 1.78], ["1 N, 5 W", 2.55], ["2 N, 6 W", 2.6], ["3 N, 5 W", 2.6], ["1 N, 5 W", 3.01], ["3 N, 5 W", 3.49], ["1 N, 4 W", 3.85], ["1 N, 5 W", 3.88], ["1 N, 6 W", 5.02], ["1 N, 4 W", 6.36]], "one_period_of_the_chain": [{"from": "1 N, 3 W", "site_eV": 3.6, "jump_Å": 2.4, "through": "1 N, 2 W", "converged_saddle_eV": 5.45}, {"from": "1 N, 3 W", "site_eV": 2.49, "jump_Å": 1.0, "through": "1 N, 3 W", "rough_path's_top_eV": 2.7}, {"from": "2 N, 4 W", "site_eV": 2.65, "jump_Å": 1.1, "through": "4 N, 6 W", "top_eV": 3.65}, {"from": "3 N, 4 W", "site_eV": 3.43, "jump_Å": 0.4, "through": "2 N, 4 W", "top_eV": 5.0}, {"from": "2 N, 4 W", "site_eV": 3.87, "jump_Å": 2.3, "through": "2 N, 5 W", "rough_path's_top_eV": 4.68}, {"from": "1 N, 4 W", "site_eV": 2.32, "jump_Å": 1.2, "through": "1 N, 4 W", "rough_path's_top_eV": 2.21}, {"from": "5 W", "site_eV": 1.9, "jump_Å": 0.3, "through": "5 W", "top_eV": 1.88}, {"from": "1 N, 5 W", "site_eV": 1.73, "jump_Å": 2.3, "through": "3 W", "rough_path's_top_eV": 4.39}, {"from": "4 W", "site_eV": 2.92, "jump_Å": 0.4, "through": "1 N, 4 W", "top_eV": 3.1}, {"from": "4 W", "site_eV": 2.2, "jump_Å": 0.9, "through": "2 N, 5 W", "rough_path's_top_eV": 3.83}, {"from": "2 N, 5 W", "site_eV": 4.27, "jump_Å": 1.1, "through": "1 N, 5 W", "rough_path's_top_eV": 4.33}, {"from": "5 W", "site_eV": 3.9, "jump_Å": 2.1, "through": "1 N, 4 W", "rough_path's_top_eV": 3.93}, {"from": "2 N, 5 W", "site_eV": 3.21, "jump_Å": 0.1, "through": "2 N, 5 W", "top_eV": 3.79}, {"from": "3 N, 5 W", "site_eV": 2.35, "jump_Å": 0.4, "through": "2 N, 5 W", "rough_path's_top_eV": 3.2}, {"from": "3 N, 5 W", "site_eV": 1.98, "jump_Å": 0.1, "through": "4 N, 5 W", "top_eV": 2.21}, {"from": "4 N, 5 W", "site_eV": 2.36, "jump_Å": 0.3, "saddle": "none on the potential"}, {"from": "1 N, 5 W", "site_eV": 2.3, "jump_Å": 0.1, "through": "1 N, 5 W", "top_eV": 2.23}, {"from": "1 N, 5 W", "site_eV": 2.03, "jump_Å": 0.0, "through": "1 N, 5 W", "top_eV": 1.9}, {"from": "1 N, 5 W", "site_eV": 1.82, "jump_Å": 2.2, "through": "2 N, 2 W", "top_eV": 2.75}, {"from": "1 N, 3 W", "site_eV": 1.13, "jump_Å": 0.5, "through": "1 N, 3 W", "top_eV": 2.27}, {"from": "1 N, 3 W", "site_eV": 2.26, "jump_Å": 0.1, "through": "1 N, 3 W", "top_eV": 2.3}, {"from": "1 N, 3 W", "site_eV": 2.52, "jump_Å": 0.7, "through": "1 N, 5 W", "top_eV": 2.48}, {"from": "5 W", "site_eV": 1.61, "jump_Å": 0.2, "saddle": "none on the potential"}, {"from": "5 W", "site_eV": 1.49, "jump_Å": 0.4, "through": "1 N, 5 W", "top_eV": 1.81}, {"from": "1 N, 5 W", "site_eV": 1.97, "jump_Å": 3.6, "through": "1 N, 3 W", "rough_path's_top_eV": 4.46}, {"from": "1 N, 6 W", "site_eV": 1.92, "jump_Å": 0.5, "through": "1 N, 5 W", "top_eV": 2.18}, {"from": "1 N, 4 W", "site_eV": 2.18, "jump_Å": 0.2, "through": "1 N, 4 W", "rough_path's_top_eV": 5.19}, {"from": "1 N, 4 W", "site_eV": 5.2, "jump_Å": 1.5, "through": "1 N, 3 W", "top_eV": 5.84}]}}}}, "doubts": ["Some of these results are doubtful; see the notes after them."], "notes_on_the_results": {"doubts": ["In cell 2, some or all of the glass's moves at the lowest site lead, without the guest, to a state 0.86 eV lower in r²SCAN. That energy counts from the lower glass, and the values that rest on it are unsure by as much.", "In cell 2, at the lowest site one of the host's N atoms has moved 1.6 Å, to another place. The search can miss lower sites of that sort, and the way to this one wasn't calculated."]}, "run_times": ["r²SCAN relaxation of the glass alone, in VASP, 3 runs (112 atoms): 416 to 536 s each on 16 vCPUs (AMD EPYC, Intel Xeon).", "a map of the guest's sites and hops on the learned potential PET-MAD-S 1.6, 3 runs (113 atoms): 4,955 to 7,513 s each on 32 vCPUs (AMD EPYC, Intel Xeon).", "r²SCAN single points, relaxations and vibrations at the guest's sites, in VASP, 6 runs (113 atoms): 622 to 3,217 s each on 32 vCPUs (AMD EPYC, Intel Xeon).", "final r²SCAN single point without spin, in VASP, 12 runs (112 to 113 atoms): 671 to 1,559 s each on 32 vCPUs (AMD EPYC, Intel Xeon).", "final r²SCAN single point with spin, in VASP, 3 runs (112 atoms): 1,333 to 1,586 s each on 32 vCPUs (AMD EPYC, Intel Xeon).", "r²SCAN single points with and without spin, in VASP, 9 runs (112 to 113 atoms): 357 to 794 s each on 16 vCPUs (AMD EPYC, Intel Xeon).", "final PBEsol single point without spin, in VASP, 12 runs (112 to 113 atoms): 337 to 625 s each on 32 vCPUs (AMD EPYC, Intel Xeon).", "final RPBE single point without spin, in VASP, 12 runs (112 to 113 atoms): 376 to 562 s each on 32 vCPUs (AMD EPYC, Intel Xeon).", "r²SCAN relaxation of the glass with its guest taken out, in VASP, 23 runs (112 atoms): 697 to 2,386 s each on 16 vCPUs (AMD EPYC, Intel Xeon).", "r²SCAN single points, saddles and vibrations along the guest's chains of hops, in VASP, 3 runs (113 atoms): 4,440 to 33,451 s each on 32 vCPUs (Intel Xeon).", "the guest in the host's atoms' places, on the learned potential PET-MAD-S 1.6, 3 runs (113 atoms): 2,093 to 2,566 s each on 32 vCPUs (Intel Xeon).", "r²SCAN single points of the guest's gas or crystal, in VASP (2 atoms): 491 s on 16 vCPUs (AMD EPYC).", "PBEsol single points of the guest's gas or crystal, in VASP (2 atoms): 411 s on 16 vCPUs (AMD EPYC).", "RPBE single points of the guest's gas or crystal, in VASP (2 atoms): 429 s on 16 vCPUs (AMD EPYC)."]}